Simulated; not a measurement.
{"subject": "a clean grain boundary", "material": "Ta (bcc)", "boundary": "Σ11 (554)/(-1-18)[1-10] asymmetric tilt boundary", "method": "Plane-wave PAW DFT in our DFT code, at 0 K, without vibrations or spin–orbit coupling. The cell is a periodic bicrystal of 64 atoms, with two equivalent boundaries about 13 Å apart. r²SCAN relaxed its atoms (to 0.01 eV/Å, from a shaken start in place of the program's test for saddles) and its third vector, with the other two held at r²SCAN's bulk lattice. The boundary's energy is the bicrystal's excess over the perfect crystal, on the same k-points in the plane. The work of separation is the energy to part one boundary into two faces in the same repeat, so it has no plastic work and no larger reconstruction. The faces are as the cut leaves them, and may keep part of the boundary. r²SCAN relaxed the faces on a coarser mesh, and their energy is on the bicrystal's. The values in PBEsol and RPBE are single points on r²SCAN's structures, scaled evenly to each method's own bulk volume. The bicrystal's mesh has 80 k-points, a Gaussian smearing of 0.15 eV is extrapolated to none, and the smooth cutoff's middle is 450 eV in r²SCAN, 450 eV in PBEsol and 450 eV in RPBE. The search for lower electronic states was on for these energies.", "search": "Potentials only proposed the structures. 2,333 trials, many with annealing, varied the grains' slide and the boundary's number of atoms, in repeats of up to 2 coincidence cells. Most ran on the learned potential NEP89, and the learned potential PET-MAD ranked the best. The first two searches, which were independent, ended on the same energy. r²SCAN relaxed 4 candidates, and this is the lowest that ended soundly, or the simplest within 0.003 J/m² plus 0.7% of it. The cut is the weakest that the potential found among 50 flat and wavy ones, with the two weakest compared in r²SCAN.", "lab_check": "This sort missed its lab check, of clean boundaries in metals. The median of three of our higher-energy boundaries stood for a polycrystal. The energies were measured hot, and ours are at 0 K. Works of separation are unchecked.", "our_tests": "These are of samples from all our crystals. Of 62 boundaries searched again, about three times as long and from other seeds, 4 fell by 3 to 5% in energy and no other by over 1%. In 30, grains 1.7 times as thick changed the energy by 1.3% on average (at most 6.5%), and the excess volume by 0.03 Å (10% of its mean). Relaxing 13 again, with no symmetry and the program's own tolerances and test for saddles, left 12 within 0.5%, while one grain of the other transformed. On six, VASP's r²SCAN was within 3% of our DFT code's in the work of separation, and in the energy within 4%, or 0.003 J/m² for a twin of 0.02.", "doubts": ["Some of these results are doubtful; see the notes after them."], "geometry": {"disorientation_deg": 50.5, "lower_grain's_directions": {"x": "[1-10]", "y": "[22-5]"}, "r²SCAN_lattice_constants_A": [3.305, 3.305, 3.305], "in_series": ["the misorientation of the (113) twin, on other planes through [1-10], at 35.3° (the plane's inclination to (113))"]}, "boundary_energy_J_m2": {"r²SCAN": 1.488, "PBEsol": 1.527, "RPBE": 1.385}, "work_of_separation_J_m2": {"r²SCAN": 4.3, "PBEsol": 4.4, "RPBE": 3.67}, "agreement": "The methods agree on the sign of the boundary's energy, and span 10% of r²SCAN's value. The methods agree on the sign of the work of separation, and span 17% of r²SCAN's value.", "r²SCAN_plain_faces": {"about": "r²SCAN relaxed the perfect crystal's slab, 14 Å thick or more and in its smallest repeat, at the flat cut on this plane that the potential found weakest. Where the grains' planes differ, it's the mean of their two slabs. The work to those faces is the work of that cleaving less the boundary's energy.", "work_of_cleaving_the_perfect_crystal_J_m2": 5.79, "work_of_separation_to_those_faces_J_m2": 4.31}, "r²SCAN_form": {"about": "A bond joins atoms within 3.99 Å. An atom is disturbed if its nearest shells, of twelve or more atoms, lie, as a root mean square, over a tenth of the shortest bond from their places in either grain. A hole's radius is the distance from its middle to the nearest nucleus. Counts are for one boundary.", "excess_volume_A3_per_A2": 0.12, "repeat_in_coincidence_cells": 1, "repeat's_area_A2": 44.4, "the_boundary's_plane_is": "no mirror or glide plane", "disturbed_atoms_per_nm2": 31.6, "net_bonds_missing_per_nm2": 0.0, "bonds_cut_in_separation_per_nm2": 63.1, "shortest_distances_A": {"bicrystal": {"Ta–Ta": 2.55}, "bulk": {"Ta–Ta": 2.86}}, "roomiest_hole's_radius_A": {"bicrystal": 2.14, "bulk": 1.85}}, "r²SCAN_sites": {"about": "The 12 most disturbed of the boundary's unlike sites, and then the bulk's.", "columns": ["element", "height_over_the_boundary_A", "in_each_repeat", "bonds", "shortest_bond_A", "mean_bond_A", "voronoi_volume_A3", "bader_charge_e"], "rows": [["Ta", 0.27, 1, 12, 2.55, 2.93, 16.7, -0.31], ["Ta", 0.77, 1, 13, 2.57, 3.12, 18.3, -0.32], ["Ta", 0.87, 1, 16, 2.72, 3.27, 21.0, 0.25], ["Ta", -1.15, 1, 14, 2.75, 3.13, 19.2, 0.1], ["Ta", 0.23, 1, 14, 2.77, 3.07, 18.4, 0.08], ["Ta", -2.17, 1, 13, 2.55, 2.98, 16.8, -0.21], ["Ta", 1.7, 1, 14, 2.7, 3.08, 17.8, -0.07], ["Ta", 2.94, 1, 13, 2.58, 3.01, 17.6, -0.12], ["Ta", -0.69, 1, 14, 2.57, 3.07, 17.3, -0.17], ["Ta", -1.22, 1, 14, 2.82, 3.08, 19.0, 0.15], ["Ta", -2.02, 1, 14, 2.78, 3.13, 18.7, -0.12], ["Ta", -2.73, 1, 15, 2.8, 3.16, 19.5, 0.15], ["Ta", "bulk", null, 14, 2.86, 3.05, 18.0, 0.0]]}, "r²SCAN_other_forms": [{"repeat_in_coincidence_cells": 1, "boundary_energy_J_m2": 1.493, "excess_volume_A3_per_A2": 0.14}, {"repeat_in_coincidence_cells": 2, "boundary_energy_J_m2": 1.514, "excess_volume_A3_per_A2": 0.22}], "r²SCAN_structure": {"about": "The relaxed bicrystal, in Cartesian Å. One boundary lies at z = 13.14, and the other at about 0.", "cell": [[4.674, 0.0, 0.0], [2.337, 9.492, 0.0], [0.0, -2.224, 26.272]], "atoms": ["Ta 2.34 6.31 0.48", "Ta 2.34 0.68 0.94", "Ta 4.67 4.69 1.01", "Ta 2.34 3.33 1.82", "Ta 2.34 8.60 1.96", "Ta 4.67 1.85 2.53", "Ta 4.67 7.18 2.53", "Ta 2.34 5.76 3.25", "Ta 2.34 0.35 3.67", "Ta 4.67 4.34 3.96", "Ta 2.34 8.32 4.60", "Ta 2.34 2.93 4.73", "Ta 4.67 6.87 5.35", "Ta 4.67 1.50 5.53", "Ta 2.34 5.44 6.08", "Ta 2.34 0.00 6.46", "Ta 4.67 4.05 6.85", "Ta 2.34 7.99 7.40", "Ta 2.34 2.62 7.58", "Ta 4.67 6.56 8.20", "Ta 4.67 1.17 8.33", "Ta 2.34 5.15 8.97", "Ta 2.34 -0.35 9.25", "Ta 4.67 3.74 9.68", "Ta 2.34 2.31 10.40", "Ta 2.34 7.64 10.40", "Ta 4.67 0.89 10.97", "Ta 4.67 6.17 11.11", "Ta 2.34 4.80 11.92", "Ta 2.34 -0.68 11.99", "Ta 4.67 3.19 12.45", "Ta 2.34 2.00 13.36", "Ta 4.67 0.14 13.40", "Ta 4.67 5.31 13.90", "Ta 2.34 6.98 14.00", "Ta 2.34 -0.40 14.83", "Ta 4.67 2.14 15.22", "Ta 2.34 4.35 15.29", "Ta 4.67 6.70 16.07", "Ta 4.67 -0.59 16.38", "Ta 2.34 1.81 16.75", "Ta 4.67 4.11 17.08", "Ta 2.34 6.32 17.59", "Ta 2.34 -0.79 18.01", "Ta 4.67 1.52 18.35", "Ta 2.34 3.78 18.77", "Ta 4.67 6.05 19.20", "Ta 4.67 -1.11 19.60", "Ta 2.34 1.21 20.00", "Ta 4.67 3.49 20.43", "Ta 2.34 5.74 20.85", "Ta 2.34 -1.43 21.19", "Ta 4.67 0.95 21.61", "Ta 2.34 3.16 22.12", "Ta 4.67 5.46 22.45", "Ta 4.67 -1.63 22.82", "Ta 2.34 0.57 23.13", "Ta 4.67 2.92 23.91", "Ta 2.34 5.12 23.98", "Ta 2.34 -1.83 24.37", "Ta 4.67 0.29 25.20", "Ta 2.34 1.96 25.30", "Ta 2.34 7.12 25.80", "Ta 4.67 5.27 25.84"]}, "notes_on_the_results": {"doubts": ["The grains are distorted even in their middles (an atom's neighbours lie up to 0.14 Å from their places), so the two boundaries interact. ", "Its other forms may differ from it only in their grains' thickness.", "In r²SCAN the cleaved cell is spin-polarised."]}, "run_times": ["search for the boundary's low forms, on the learned potential NEP89 (in LAMMPS) and the learned potential PET-MAD, 2 runs: 340 to 836 s each on 16 vCPUs (AMD EPYC, Intel Xeon).", "r²SCAN relaxation of the bulk, in our DFT code (1 atoms): 16 s on 16 vCPUs (AMD EPYC).", "r²SCAN relaxation of one form of the boundary, with single points of it and of the perfect crystal, in our DFT code, 4 runs (64 to 126 atoms): 335 to 1,171 s each on 16 vCPUs (AMD EPYC, Intel Xeon 6975P-C).", "r²SCAN single points of the bicrystal and the perfect crystal, in our DFT code, 2 runs (64 atoms): 2,488 to 3,221 s each on 16 vCPUs (AMD EPYC, Intel Xeon).", "search for the weakest cut, on the learned potential PET-MAD (64 atoms): 112 s on 16 vCPUs (AMD EPYC).", "r²SCAN relaxation and single point of the cleaved cell, in our DFT code, 4 runs (35 to 64 atoms): 2,981 to 8,443 s each on 16 vCPUs (AMD EPYC, Intel Xeon).", "PBEsol relaxation of the bulk, in our DFT code (1 atoms): 15 s on 16 vCPUs (AMD EPYC).", "PBEsol single points of the bicrystal and the perfect crystal, in our DFT code (64 atoms): 1,538 s on 16 vCPUs (Intel Xeon).", "PBEsol single point of the cleaved cell, in our DFT code (64 atoms): 595 s on 16 vCPUs (AMD EPYC).", "RPBE relaxation of the bulk, in our DFT code (1 atoms): 19 s on 16 vCPUs (AMD EPYC).", "RPBE single points of the bicrystal and the perfect crystal, in our DFT code (64 atoms): 1,363 s on 16 vCPUs (Intel Xeon).", "RPBE single point of the cleaved cell, in our DFT code (64 atoms): 1,384 s on 16 vCPUs (AMD EPYC 9755).", "r²SCAN single points of the bicrystal and the perfect crystal, in our DFT code (126 atoms): 2,507 s on 32 vCPUs (AMD EPYC).", "search for the perfect crystal's weakest flat cut, on the learned potential PET-MAD (35 atoms): 27 s on 8 vCPUs (AMD EPYC)."]}